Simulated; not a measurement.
{"formula": "BaSe", "space_group": "Fm-3m", "property": "barrier to an ion's migration", "of": {"ion": "Ba", "charge": 2, "mechanism": "interstitial", "path": "the easiest"}, "method": {"name": "r²SCAN+rVV10 in a supercell, on paths from nudged elastic bands in the learned potential PET-MAD", "program": "The DFT code, with UPET 0.3.1 and ASE 3.30 for the paths", "known_error": "For insulators' own interstitials we have compared only four barriers with measurements, and plain r²SCAN was 0.2 to 0.4 eV too low for F in three fluorites, and 0.06 for Ag in AgBr."}, "notes": ["The barrier is the least energy, above the lowest form of one isolated interstitial, at which the hops that were found join into an endless path. The energy to make the interstitial, its binding to other defects, and zero-point motion are left out.", "The supercell has 54 atoms and repeats every 14.0 Å, with the crystal's lattice held. The interstitial is made by adding Ba²⁺, against a uniform background charge, so no polaron goes with it.", "The search follows a limited number of forms and hops, and can miss a lower path.", "Fixed settings of the search for hops, unless a run says otherwise: BFGS relaxes the defect's forms to 0.015 eV/Å or for 150 steps, whichever comes first. Each hop is first relaxed halfway along, in up to 5 of the roomiest ways past the atoms in between. Only hops that may bear on a barrier, and a few more, get a band, by one of those ways. Another way gets one only if its middle lies below that band's top, so a lower way can be missed. A band starts with 5 to 9 images between its ends, and has springs of 1 eV/Å² and the improved tangent. FIRE moves it to 0.3 eV/Å or for 25 steps, and then, with its top image climbing and looser limits for the others, to 0.04 eV/Å or for 80 steps. A band that passes a resting place is split there. A top image that hasn't settled is then moved on its own, by BFGS. A hop is given up if its ends relax to other places, if over 0.12 eV/Å is left on its top image, or if an atom jumps over 2.2 Å between images. In a larger cell BFGS relaxes each form and saddle to 0.01 eV/Å or for 110 steps, with a saddle kept from moving along its unstable mode, or along its band if none is found. It counts as lost there if its fastest atom's distance to one of its 4 nearest neighbours changes by over 0.3 Å. Any band still running 120 minutes into the search is stopped, and so is any relaxation at 180 minutes.", "Fixed settings of the denser bands in PET-MAD: up to 12 hops that still have no saddle, and may decide the easiest path or the barrier that was asked for, get such bands from two starts, and keep the lower. Those have 7 to 35 images between their ends, whatever number the run has set, and springs of 5 eV/Å². FIRE moves them whole for up to 250 steps, and only then do their top images climb, by BFGS. They are given up 220 minutes into the search, and in this potential the search's other two limits on time are 180 minutes longer than usual.", "Fixed settings of DFT's correction of a hop: it takes up to 10 quasi-Newton steps, which start from the potential's force constants and move no atom over 0.2 Å. They end once the next is predicted to change the energy by under 0.02 eV, or 0.06 after the last that is allowed, and that change is added. A saddle whose first forces reach 0.15 eV/Å (rms) is also tested by a step off it, if any step is left.", "The remaining notes are on the crystal's structure and ground state.", "The gap in r²SCAN+rVV10 is typically 20 to 30% too narrow, by our tests."], "caution": "Some of these results are doubtful; see the notes after them.", "values": {"barrier_eV": 0.94, "path_crosses_the_crystal": "in all three directions", "hops_calculated_in_DFT": [{"between": "two like interstitial sites", "atoms_move_by_Å": [2.86, 2.86], "saddle_above_the_lowest_form_eV": 0.94}, {"between": "two like interstitial sites", "length_Å": 3.29, "direction": "along ⟨100⟩", "saddle_above_the_lowest_form_eV": 1.12}, {"between": "two like interstitial sites", "atoms_move_by_Å": [2.87, 2.86], "saddle_above_the_lowest_form_eV": 1.16}], "neighbours_of_the_ion_that_moves_farthest": {"at_the_limiting_saddle": "3 Se at 2.96 Å and 4 Ba at 3.45 to 3.65 Å", "nearest_other_atom_there": "Se at 3.64 Å", "nearest_Se_there_had_they_not_moved": "2.71 Å"}, "by_the_learned_potential_alone": {"barrier_without_size_correction_eV": 0.92, "energies_along_the_limiting_hop_without_size_correction_eV": [0.0, 0.19, 0.67, 0.92, 0.58, 0.14, 0.0], "limiting_hop_bows_by_Å": 0.0}}, "structure": {"cell": {"a": 6.609}, "sites": [["Ba", "4a", 0, 0, 0], ["Se", "4b", 0.5, 0.5, 0.5]], "relaxed_in": "r²SCAN+rVV10", "starting_structure": "a measured one from the Crystallography Open Database"}, "ground_state": {"method": "r²SCAN+rVV10", "program": "dft", "energy_above_hull_meV_per_atom": 0, "magnetic_order": "none"}, "notes_on_the_results": {"notes": ["The potential's own figures, the hops' lengths and the neighbours at the saddle come from structures that the learned potential PET-MAD relaxed and DFT didn't. The potential was trained on r²SCAN, and has no notion of charge.", "As the potential relaxes it in this supercell, without DFT, the interstitial is at (0.25, 0.25, 0.25), with 4 Se at 2.96 Å and 4 Ba at 3.31 Å.", "For the lowest interstitial, the limiting saddle and 1 of the other saddles, DFT's energy is that of a structure which the potential relaxed and DFT didn't, since DFT's forces on it were already small.", "The barrier isn't corrected for the strain between the defect and its periodic copies, which is often worth 0.1 eV. The potential's correction, from a cell of 324 atoms (24.3 Å), wasn't applied, since its energies shift there against each other by up to 0.27 eV, which is more than strain would explain, so the cell's size may matter more than usual. With the larger cell's energies, the potential's own barrier would go from 0.92 to 0.81 eV. No elastic band was run there, and its forms and saddles were only relaxed again, so one of them may have turned into another.", "On the potential's interstitial and saddle, r²SCAN+rVV10 found forces of 0.04 eV/Å (rms), for which the change from relaxing, under 0.02 eV, was only estimated.", "Of 5 candidate hops, the potential has a finished band for 3. The search dropped 1 of the 5 beforehand, for lying over about 5 eV halfway or for sliding to another resting place. Those with no finished band include one in which 2 atoms move, by 2.86 and 2.86 Å, whose roughly relaxed middle lies at 1.90 eV.", "In the supercell the potential has 0.92 eV for the saddle that limits its own easiest path, and on the same structures, with no atom moved, a second potential, PET-OMat, has 0.89 eV."]}, "run_times": {"this_property": ["The learned potential PET-MAD, relaxations and nudged elastic bands for an interstitial's hops, then single points of the smaller cell in PET-OMat (55 atoms, at least 3 paths, minima and saddles relaxed again with 325 atoms): 2.3 min on 16 vCPUs (AMD EPYC).", "The learned potential PET-MAD, finite-difference Hessian to precondition DFT's steps, 4 runs (55 atoms): 25 to 47 s each on 4 vCPUs (AMD EPYC), summing to 2.1 min.", "r²SCAN+rVV10 single point, 5 runs (55 atoms, 1 k-point, charged cell): 48 to 54 s each on 4 vCPUs (Intel Xeon), summing to 4.3 min.", "Together these used 62 vCPU-minutes."]}}